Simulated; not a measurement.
{"formula": "Lu2Cu2In", "space_group": "P4/mbm", "property": "orbital make-up of the electronic states", "method": {"name": "r²SCAN, with Löwdin's projections of the states", "program": "our DFT code", "known_error": "In our tests on 61 crystals, our DFT code and VASP agreed within 0.05 eV on a centre and 1 point on a share nine times in ten, but another choice of orbitals often changes a share by 10 to 60% of itself, and typically moves a centre by 0.1 eV, or by 0.3 for an early metal's d and 0.7 for a metal's p."}, "notes": ["Our DFT code projects the states on free atoms' orbitals, made orthogonal by Löwdin's method, and our own script averages over energy, so counts and shares are approximate.", "A shell's centre is the mean energy of the middle 80% of its filled states, over all its element's atoms, and its marks are the means around their 10% and 90% points. Its count includes its share of the bonds, so a formally empty shell has one too.", "Energies are from the Fermi level, and states are counted down to −12 eV, or −17 for Lu 5d, In 5s and In 5p. A shell may have gaps between its marks, so its centre is a mean and needn't be a level. Weight in a distant band can pull a mark far out, and the centre too.", "Densities of states are of both spins, and are converged to about 5%, except beside narrow peaks and in dips. Those at the Fermi level are averaged over about 0.1 eV, so beside a steep edge they take in its tail.", "The rest of the states lies in shells that aren't named, such as most elements' outer s, or in no orbital, as between the atoms. Most metals' empty p shells aren't projected on, so their neighbours' counts and shares take in part of that weight.", "The d shell of Lu is wide enough to take in part of the neighbours' states, so its weight in the filled states and at the Fermi level can be too high.", "r²SCAN puts Lu's filled 4f levels too high, so their centre is too shallow.", "These states are calculated without spin–orbit coupling, which would split In 5p and Lu 4f."], "structure": {"cell": {"a": 7.349, "c": 3.644}, "sites": [["Lu", "4g", 0.1704, 0.6704, 0], ["Cu", "4h", 0.3783, 0.8783, 0.5], ["In", "2b", 0, 0, 0.5]], "relaxed_in": "r²SCAN", "starting_structure": "a calculated one from the Materials Project"}, "values": {"filled_shells": {"Lu 5d": {"electrons_per_atom": 2.3, "centre_eV": -2.32, "lower_mark_eV": -5.3, "upper_mark_eV": -0.2}, "Lu 4f": {"electrons_per_atom": 14.0, "centre_eV": -4.93, "lower_mark_eV": -5.0, "upper_mark_eV": -4.9}, "Cu 3d": {"electrons_per_atom": 9.7, "centre_eV": -3.43, "lower_mark_eV": -4.0, "upper_mark_eV": -2.8}, "In 5s": {"electrons_per_atom": 1.1, "centre_eV": -5.92, "lower_mark_eV": -7.7, "upper_mark_eV": -2.3}, "In 5p": {"electrons_per_atom": 2.5, "centre_eV": -2.4, "lower_mark_eV": -5.5, "upper_mark_eV": -0.5}}, "states_at_the_fermi_level_per_eV_per_atom": 0.67, "mean_states_per_eV_per_atom_in_ranges_from_the_fermi_level": {"−1.5 to 0 eV": 0.53, "−0.3 to 0 eV": 0.71, "0 to 0.3 eV": 0.57, "0 to 1.5 eV": 0.52}, "shares_at_the_fermi_level_percent": {"Lu 5d": 60, "In 5p": 13, "Cu 3d": 5, "In 5s": 1, "the rest": 21}, "states_at_the_fermi_level_per_eV_per_atom_of_its_element": {"Lu 5d": 1.01, "Lu 4f": 0.003, "Cu 3d": 0.09, "In 5s": 0.019, "In 5p": 0.43}}, "ground_state": {"method": "r²SCAN", "program": "our DFT code", "energy_above_hull_meV_per_atom": 0, "magnetic_order": "none"}, "notes_on_the_results": {"notes": ["Within 1.5 eV of the Fermi level the density of states, per eV and atom and averaged over about 0.1 eV, is highest (0.79) at +1.30 eV. Within 1.5 eV of the Fermi level it is lowest (0.33) at +0.45 eV."]}, "run_times": {"this_property": ["Our DFT code, r²SCAN single point with density of states (10 atoms, 250 k-points, 1,458-point k-mesh for the density of states): 30 s on 16 vCPUs (AMD EPYC)."]}}